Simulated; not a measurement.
{"formula": "Y4ScTe5", "space_group": "I4/mmm", "property": "relaxed structure and formation energy", "method": {"name": "r²SCAN+rVV10", "program": "dft"}, "notes": ["A learned potential took the relaxation's first steps, and DFT finished it. No distortion of lower symmetry was looked for, except any that an order of spins or orbitals brings, so the crystal may be unstable against one.", "The values with spin–orbit coupling rest on a further run, with no atom moved. All the others leave it out.", "The hull is built from a list of measured and predicted phases of these elements, in the same method. Most of those were relaxed by a learned potential and then loosely by DFT, which in a few left the potential's cell as it was.", "In our tests the cohesive energies of 22 transition metals missed by 0.4 eV per atom on average, and a compound carries its elements' errors in proportion.", "The states at the Fermi level are averaged over about 0.1 eV.", "A label such as Y1 counts that element's sites, in the structure's order.", "The formation energy is relative to hcp Y (ferromagnetic in r²SCAN+rVV10, unlike the real metal; the moments lower that metal by about 40 meV per Y atom), hcp Sc (ferromagnetic in r²SCAN+rVV10, unlike the real metal; the moments lower that metal by about 40 meV per Sc atom) and trigonal Te.", "Our list of phases has no other structure of this formula, so none was compared."], "values": {"formation_energy_eV_per_atom": -1.489, "energy_above_hull_meV_per_atom": 46, "cohesive_energy_eV_per_atom": 4.9, "band_gap_eV": 0.0, "states_at_fermi_level_per_eV_per_atom": 0.46, "unenhanced_sommerfeld_coefficient_mJ_per_K2_per_mol_of_atoms": 1.08, "density_g_per_cm3": 6.11, "volume_Å3_per_atom": 28.21, "magnetic_order": "none", "formation_energy_with_spin_orbit_eV_per_atom": -1.48, "band_gap_with_spin_orbit_eV": 0.0, "states_at_fermi_level_with_spin_orbit_per_eV_per_atom": 0.46, "dimensions_of_bonding": 3, "is_polar": false, "nearest_neighbours_Å": {"Sc–Te": 2.85, "Y–Te": 3.02}, "neighbours": {"Y1": "6 Te (1 at 3.02, 4 at 3.06 and 1 at 3.29 Å) [YTe₆ octahedron, angles 79 to 101°]", "Y2": "6 Te (4 at 3.04, 1 at 3.12 and 1 at 3.36 Å) [YTe₆ octahedron, uneven bonds, angles 81 to 99°]", "Sc": "6 Te (2 at 2.85 and 4 at 3.00 Å) [ScTe₆ octahedron]", "Te1": "4 Sc at 3.00 Å and 2 Y at 3.36 Å", "Te2": "1 Sc at 2.85 Å and 5 Y (1 at 3.02 and 4 at 3.04 Å)", "Te3": "6 Y (4 at 3.06, 1 at 3.12 and 1 at 3.29 Å)"}, "shortest_distances_of_other_pairs_Å": {"Y–Y": 3.92}, "lowest_mixture_of_other_formulas": [{"formula": "YTe", "space_group": "P6_3/mmc", "share_of_atoms": 0.8, "formation_energy_eV_per_atom": -1.578, "structure_is_by_analogy": true}, {"formula": "ScTe", "space_group": "P6_3/mmc", "share_of_atoms": 0.2, "formation_energy_eV_per_atom": -1.363, "structure_is_from": "the Materials Project"}], "energy_above_that_mixture_meV_per_atom": 46}, "structure": {"cell": {"a": 4.246, "c": 31.292}, "sites": [["Y", "4e", 0, 0, 0.1878], ["Y", "4e", 0, 0, 0.3928], ["Sc", "2a", 0, 0, 0], ["Te", "2b", 0, 0, 0.5], ["Te", "4e", 0, 0, 0.0912], ["Te", "4e", 0, 0, 0.293]], "relaxed_in": "r²SCAN+rVV10", "before_relaxation": {"source": "a calculated one from the Alexandria database", "space_group": "I4/mmm", "cell": {"a": 4.26, "c": 31.649}, "sites": [["Y", "4e", 0, 0, 0.1868], ["Y", "4e", 0, 0, 0.3921], ["Sc", "2a", 0, 0, 0], ["Te", "2b", 0, 0, 0.5], ["Te", "4e", 0, 0, 0.0909], ["Te", "4e", 0, 0, 0.2928]]}}, "notes_on_the_results": {"notes": ["Through its 6 Te, Y1 shares edges with 12 Y, and corners with 5 Y (Y–Te–Y 157 to 180°) and 1 Sc. Through its 6 Te, Y2 shares edges with 8 Y and 4 Sc, and corners with 6 Y (Y–Te–Y 161 to 180°). Through its 6 Te, Sc shares edges with 8 Y and 4 Sc, and corners with 2 Y and 4 Sc (Sc–Te–Sc 180°).", "The YTe in the mixture lies 35 meV per atom below a measured form, which is in space group Fm-3m (COD 9008769).", "No lower state came from starting with parallel spins. The first, coarse run had moments, which died in the relaxation."], "on_the_method": {"known_error": "On compounds with a large volume per atom in our tests, it missed measured formation enthalpies by 0.06 eV per atom and volumes by 1.7% on average. Its competing phases and elements may have used any of our builds. Put on one zero, their energies agreed within 0.13 meV per atom in nine of ten, but about one magnetic run in fifty ended in another state."}}, "run_times": {"relaxation_and_ground_state": ["The learned potential PET-MAD, first guess at the structure, which DFT may not use (10 atoms): 14 s on 4 vCPUs (AMD EPYC).", "r²SCAN+rVV10 single point, 5 runs (10 atoms): from 15 s (144 k-points, light settings) to 24 s (144 k-points, spin-polarised, light settings) on 4 vCPUs (AMD EPYC), summing to 92 s.", "r²SCAN+rVV10 relaxation, 2 runs (10 atoms, 144 k-points, spin-polarised, 6 steps): 17 to 21 s each on 16 vCPUs (AMD EPYC).", "r²SCAN+rVV10 single point with band energies (10 atoms, 243 k-points, bands at 106 k-points): 11 s on 16 vCPUs (AMD EPYC).", "r²SCAN+rVV10 single point with density of states (10 atoms, 81 k-points, 648-point k-mesh for the density of states): 9 s on 16 vCPUs (AMD EPYC).", "r²SCAN+rVV10+SOC single point with density of states (10 atoms, 81 k-points, 648-point k-mesh for the density of states): 22 s on 16 vCPUs (AMD EPYC).", "Together these used 28 vCPU-minutes."]}}